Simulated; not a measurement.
{"formula": "Al8SbAs7", "space_group": "F-43m", "property": "Seebeck coefficient against doping and temperature", "of": {"carriers": "electrons"}, "method": {"name": "Boltzmann equation at a constant relaxation time, on HSE06's bands with spin–orbit coupling, as our own script fitted them to its levels and r²SCAN's", "program": "The DFT code and BoltzTraP2 26.3.1"}, "notes": ["BoltzTraP2 interpolated the bands from 58 k-points that symmetry leaves distinct, and misses further points near the edges by about 1 meV.", "Each mass is that of one parabolic band with as many electrons and the same conductivity or Seebeck coefficient.", "While one sign of carrier conducts, the coefficient depends on how the relaxation time changes with energy, and not on its length. The second set of values has scattering in proportion to the density of states, which in doped crystals missed measurements by more, nearly always falling short, and sometimes had the wrong sign.", "Doping only moves the Fermi level in the static crystal's bands, which is crude at 10²¹ per cm³. Phonon drag and polarons are left out, and whether the crystal can be so doped or so heated isn't calculated.", "The remaining notes are on the crystal's structure and ground state.", "The gap in r²SCAN is typically 20 to 30% too narrow, by our tests.", "With spin–orbit coupling a gap in r²SCAN is usually too narrow, so it needn't be nearer the real one than the gap without."], "caution": "Some of these results are doubtful; see the notes after them.", "structure": {"cell": {"a": 11.485}, "sites": [["Al", "16e", 0.13, 0.13, 0.13], ["Al", "16e", 0.6246, 0.6246, 0.6246], ["Sb", "4a", 0, 0, 0], ["As", "4b", 0.5, 0.5, 0.5], ["As", "24g", 0.5004, 0.25, 0.25]], "relaxed_in": "r²SCAN", "starting_structure": "an ordered model of a disordered alloy, made by putting other elements into a structure from the Materials Project or the Crystallography Open Database and relaxing it with the learned potential PET-OMat"}, "values": {"net_doping_per_cm3": [1e+18, 1e+19, 1e+20, 1e+21], "seebeck_coefficient_microvolt_per_K": {"300 K": [-323, -145, -48, null], "600 K": [-423, -234, -107, null], "900 K": [-502, -310, -164, null]}, "seebeck_coefficient_with_scattering_by_density_of_states_microvolt_per_K": {"300 K": [-268, -99, -8, null], "600 K": [-356, -168, -28, null], "900 K": [-412, -219, -60, null]}, "conductivity_over_relaxation_time_1e18_per_ohm_m_s": {"300 K": [0.099, 0.94, 7.1, null], "600 K": [0.088, 0.85, 7.0, null], "900 K": [0.079, 0.77, 6.8, null]}, "undoped_seebeck_coefficient_microvolt_per_K": {"900 K": -234}, "undoped_seebeck_coefficient_with_scattering_by_density_of_states_microvolt_per_K": {"900 K": -735}, "undoped_conductivity_over_relaxation_time_1e18_per_ohm_m_s": {"900 K": 0.00034}, "undoped_carriers_of_each_sign_per_cm3": {"900 K": 2800000000000000.0}, "fermi_level_above_the_conduction_band_bottom_eV": {"300 K": [-0.03, 0.05, 0.24, null], "600 K": [-0.12, 0.01, 0.22, null], "900 K": [-0.24, -0.05, 0.19, null]}, "conductivity_mass_in_electron_masses": {"300 K": [0.29, 0.3, 0.39, null], "600 K": [0.32, 0.33, 0.4, null], "900 K": [0.36, 0.37, 0.42, null]}, "seebeck_mass_in_electron_masses": {"300 K": [0.26, 0.27, 0.35, null], "600 K": [0.29, 0.3, 0.42, null], "900 K": [0.36, 0.37, 0.5, null]}, "highest_power_factor_over_relaxation_time_1e10_W_per_m_K2_s": {"300 K": 4.7, "600 K": 18, "900 K": 38}, "doping_at_that_power_factor_per_cm3": {"300 K": 6e+20, "600 K": 6e+20, "900 K": 7e+20}, "seebeck_coefficient_at_that_power_factor_microvolt_per_K": {"300 K": -37, "600 K": -70, "900 K": -99}, "with_a_coefficient_of_at_least_100_microvolt_per_K": {"highest_power_factor_over_relaxation_time_1e10_W_per_m_K2_s": {"300 K": 2.0, "600 K": 9.5, "900 K": 38}, "doping_at_that_power_factor_per_cm3": {"300 K": 1e+19, "600 K": 1e+20, "900 K": 6e+20}, "seebeck_coefficient_at_that_power_factor_microvolt_per_K": {"300 K": -137, "600 K": -100, "900 K": -101}}, "gap_of_these_bands_eV": 1.53}, "ground_state": {"method": "r²SCAN", "program": "dft", "energy_above_hull_meV_per_atom": 20, "magnetic_order": "none"}, "notes_on_the_results": {"notes": ["The bands are r²SCAN's, corrected by a fit to HSE06's own levels at 33 k-points. Near the edges the fit misses a point that is left out of it by about 1 meV, on average.", "The bands have a gap of 1.53 eV, against a gap of 1.25 eV in r²SCAN with spin–orbit coupling.", "Within 0.3 eV of their bottom, the conduction bands have minima at Γ (one valley).", "The undoped values hang on the gap, and the coefficient above all on the assumption that electrons and holes have the same relaxation time. At 900 K they hold only for a perfect crystal, since a real one's defects can outnumber so few carriers. At 900 K the coefficient can be tens of μV/K off, since the sums count no state over 18 kT from the Fermi level. At 300 and 600 K the gap is too wide for the sums to give them.", "A null Seebeck coefficient at one doping is where the Fermi level would lie over 0.5 eV beyond the gap, which wasn't calculated.", "The highest power factor is sought among the dopings of 10¹⁷ to 10²¹ per cm³ that give the coefficient the carriers' own sign, and leave the Fermi level within 0.5 eV of the gap. At 300, 600 and 900 K it is still rising at one of those limits. At 300, 600 and 900 K its coefficient is under 100 μV/K in size, so the carriers' own conduction of heat would leave a poor thermoelectric."], "on_the_method": {"known_error": "In our only tests with gaps over 1 eV in r²SCAN, on three oxides and TiCoSb, whose gaps reach 2.2 eV, it fell short of all 14 measured coefficients, typically by a third."}}, "run_times": {"this_property": ["r²SCAN+SOC single point with band energies, 4 runs (16 atoms, 3×3×3 k-mesh): from 8 s (bands at 3 k-points) to 40 s (bands at 38 k-points) on 16 vCPUs (AMD EPYC), summing to 89 s.", "r²SCAN+SOC single point with band energies (16 atoms, 3×3×3 k-mesh, bands at 2 k-points): 18 s on 4 vCPUs (AMD EPYC).", "Gaussian-process model of a hybrid's correction to the bands, 3 runs: 1 to 2 s each on 4 vCPUs (AMD EPYC), summing to 5 s.", "HSE06+SOC single point with band energies, 2 runs (16 atoms, 2×2×2 k-mesh, light settings): 5.4 min (bands at 12 k-points) and 8.7 min (bands at 18 k-points) on 16 vCPUs (AMD EPYC).", "BoltzTraP2, band interpolation and Boltzmann transport (16 atoms, 32 bands, 58 irreducible k-points): 9 s on 4 vCPUs (AMD EPYC).", "BoltzTraP2, band interpolation and search for valleys (16 atoms, 32 bands, 58 irreducible k-points): 7 s on 4 vCPUs (AMD EPYC).", "Together these used 4.2 vCPU-hours."]}}